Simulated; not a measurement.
{"material": "amorphous Ga₀.₆Sr₀.₄O₁.₃ on GaN", "family": "amorphous insulators on GaN and silicon carbide", "design": {"channel": "GaN", "host": "Ga", "guest": "Sr", "share": 0.4, "nitrogen": 0}, "what": "one periodic stack of amorphous Ga₀.₆Sr₀.₄O₁.₃ and GaN(0001), with two interfaces", "formula": "Ga150Sr20H18N120O74", "method": "Quenched from the melt with the learned potential PET-MAD, and partly relaxed in r²SCAN with the channel's inner planes held. The barriers use this stack's line-up, HSE06 edges for the channel, and dielectric-dependent PBE0 edges for the vibrating glass. The channel is two mirrored halves, whose backs are capped with hydrogen and face each other across a gap.", "check_against_measurements": {"summary": "Barriers for holes were compared with 18 photoemission values from three groups, mostly of simple oxides on GaN. A change of insulator within one group's values was 0.63 eV off, against 1.03 eV for predicting no change, but among the metal oxides alone it was hardly better than predicting no change. Barriers for electrons failed the same check (1.6 eV off, no better than no change), and oxynitrides, the interface's own dipole and the other properties are unchecked.", "properties": {"barrier for holes": {"bar": "missed, with an error in a change of 0.63 eV, where 0.5 was allowed and predicting no change gives 1.03", "least_change_taken_as_resolved": "0.65 eV"}}, "failed": {"barrier for electrons": "an error in a change of 1.63 eV, against a bar of 0.50 and 1.60 for predicting no change"}}, "known_limit": "Against 12 measured cases on GaN and SiC, ten of this method's conduction edges were within about 0.8 eV, as often high as low. MgO's was about 3 eV too low, and that of an oxide of Al and Ti 1.5 eV too high. So a change in the barrier for electrons between insulators was no better than predicting none.", "caveats": ["By our own rule, a cell is partly crystallised if its cations' strongest Bragg peak is over half a perfect crystal's. Glassy ones have 0.15 to 0.4 of it, and some lie between.", "The hybrid's gaps of these glasses can miss those of real films by about 2 eV either way. Silica's is 9.9 eV against a measured 8.9 (Afanas'ev and Stesmans, 2000), and MgO's barriers on GaN are 2.3 eV for holes and 0.1 for electrons, against a measured 1.2 and 2.8 (Supardan and colleagues, 2019)."], "against_photoemission": "This very pair wasn't compared. In the check's Ga₂O₃ on GaN, the insulator's conduction edge over the channel's valence edge is 0.38 eV below one group's measured value, and the barrier for holes is within 0.1 eV of one group's measured value. This design may miss by another amount.", "quench_ps": 13.8, "partly_crystallised": false, "strongest_bragg_peak_of_the_cations": 0.177, "barriers_ev": {"electrons": 0.631, "holes": 1.226}, "r2scan_gap_at_one_k_point_ev": 2.364, "largest_force_left_ev_angstrom": 0.044, "structure_from_learned_potential": {"lattice_angstrom": [[9.567, 5.524, 0.0], [-9.567, 5.524, 0.0], [0.0, 0.0, 48.194]], "sites_fractional": [["Ga", 0.9974, 0.4983, 0.5816], ["Ga", 0.1656, 0.8359, 0.5818], ["Ga", 0.9994, 0.0007, 0.5814], ["Ga", 0.1638, 0.332, 0.5794], ["Ga", 0.3342, 0.6636, 0.5807], ["Ga", 0.3314, 0.1711, 0.5791], ["Ga", 0.4997, 0.502, 0.5837], ["Ga", 0.6709, 0.839, 0.5857], ["Ga", 0.4938, 0.9963, 0.5831], ["Ga", 0.6624, 0.3326, 0.5815], ["Ga", 0.8333, 0.6634, 0.5846], ["Ga", 0.8349, 0.168, 0.5825], ["N", 0.1671, 0.6682, 0.5694], ["N", 0.3323, 0.0018, 0.5684], ["N", 0.1628, 0.1655, 0.5671], ["N", 0.3339, 0.4989, 0.5682], ["N", 0.5017, 0.8338, 0.5699], ["N", 0.4995, 0.3378, 0.5682], ["N", 0.6681, 0.6696, 0.5712], ["N", 0.8328, 0.0009, 0.5689], ["N", 0.6631, 0.1632, 0.5702], ["N", 0.8305, 0.4988, 0.5685], ["N", 0.9975, 0.8315, 0.5696], ["N", 0.9978, 0.3331, 0.5677], ["Ga", 0.1665, 0.6667, 0.5285], ["Ga", 0.3335, 0.9999, 0.528], ["Ga", 0.1656, 0.1661, 0.5273], ["Ga", 0.3342, 0.4999, 0.5279], ["Ga", 0.5015, 0.834, 0.5289], ["Ga", 0.5006, 0.3349, 0.528], ["Ga", 0.6673, 0.6676, 0.5298], ["Ga", 0.8327, 0.9998, 0.5286], ["Ga", 0.6663, 0.1661, 0.5289], ["Ga", 0.8329, 0.5004, 0.5284], ["Ga", 0.9991, 0.8325, 0.5287], ["Ga", 0.9991, 0.3331, 0.5278], ["N", 0.0, 0.5, 0.515], ["N", 0.1667, 0.8333, 0.515], ["N", 0.0, 0.0, 0.515], ["N", 0.1667, 0.3333, 0.515], ["N", 0.3333, 0.6667, 0.515], ["N", 0.3333, 0.1667, 0.515], ["N", 0.5, 0.5, 0.515], ["N", 0.6667, 0.8333, 0.515], ["N", 0.5, 0.0, 0.515], ["N", 0.6667, 0.3333, 0.515], ["N", 0.8333, 0.6667, 0.515], ["N", 0.8333, 0.1667, 0.515], ["Ga", 0.0, 0.5, 0.4744], ["Ga", 0.1667, 0.8333, 0.4744], ["Ga", 0.0, 0.0, 0.4744], ["Ga", 0.1667, 0.3333, 0.4744], ["Ga", 0.3333, 0.6667, 0.4744], ["Ga", 0.3333, 0.1667, 0.4744], ["Ga", 0.5, 0.5, 0.4744], ["Ga", 0.6667, 0.8333, 0.4744], ["Ga", 0.5, 0.0, 0.4744], ["Ga", 0.6667, 0.3333, 0.4744], ["Ga", 0.8333, 0.6667, 0.4744], ["Ga", 0.8333, 0.1667, 0.4744], ["N", 0.1667, 0.6667, 0.4611], ["N", 0.3333, 1.0, 0.4611], ["N", 0.1667, 0.1667, 0.4611], ["N", 0.3333, 0.5, 0.4611], ["N", 0.5, 0.8333, 0.4611], ["N", 0.5, 0.3333, 0.4611], ["N", 0.6667, 0.6667, 0.4611], ["N", 0.8333, 1.0, 0.4611], ["N", 0.6667, 0.1667, 0.4611], ["N", 0.8333, 0.5, 0.4611], ["N", 0.0, 0.8333, 0.4611], ["N", 1.0, 0.3333, 0.4611], ["Ga", 0.1667, 0.6667, 0.4205], ["Ga", 0.3333, 1.0, 0.4205], ["Ga", 0.1667, 0.1667, 0.4205], ["Ga", 0.3333, 0.5, 0.4205], ["Ga", 0.5, 0.8333, 0.4205], ["Ga", 0.5, 0.3333, 0.4205], ["Ga", 0.6667, 0.6667, 0.4205], ["Ga", 0.8333, 1.0, 0.4205], ["Ga", 0.6667, 0.1667, 0.4205], ["Ga", 0.8333, 0.5, 0.4205], ["Ga", 0.0, 0.8333, 0.4205], ["Ga", 1.0, 0.3333, 0.4205], ["N", 0.0, 0.5, 0.4072], ["N", 0.1667, 0.8333, 0.4072], ["N", 0.0, 0.0, 0.4072], ["N", 0.1667, 0.3333, 0.4072], ["N", 0.3333, 0.6667, 0.4072], ["N", 0.3333, 0.1667, 0.4072], ["N", 0.5, 0.5, 0.4072], ["N", 0.6667, 0.8333, 0.4072], ["N", 0.5, 0.0, 0.4072], ["N", 0.6667, 0.3333, 0.4072], ["N", 0.8333, 0.6667, 0.4072], ["N", 0.8333, 0.1667, 0.4072], ["Ga", 0.0, 0.5, 0.3666], ["Ga", 0.1667, 0.8333, 0.3666], ["Ga", 0.0, 0.0, 0.3666], ["Ga", 0.1667, 0.3333, 0.3666], ["Ga", 0.3333, 0.6667, 0.3666], ["Ga", 0.3333, 0.1667, 0.3666], ["Ga", 0.5, 0.5, 0.3666], ["Ga", 0.6667, 0.8333, 0.3666], ["Ga", 0.5, 0.0, 0.3666], ["Ga", 0.6667, 0.3333, 0.3666], ["Ga", 0.8333, 0.6667, 0.3666], ["Ga", 0.8333, 0.1667, 0.3666], ["N", 0.1667, 0.6667, 0.3533], ["N", 0.3333, 1.0, 0.3533], ["N", 0.1667, 0.1667, 0.3533], ["N", 0.3333, 0.5, 0.3533], ["N", 0.5, 0.8333, 0.3533], ["N", 0.5, 0.3333, 0.3533], ["N", 0.6667, 0.6667, 0.3533], ["N", 0.8333, 1.0, 0.3533], ["N", 0.6667, 0.1667, 0.3533], ["N", 0.8333, 0.5, 0.3533], ["N", 0.0, 0.8333, 0.3533], ["N", 1.0, 0.3333, 0.3533], ["H", 0.3333, 1.0, 0.3322], ["H", 0.1667, 0.1667, 0.3322], ["H", 0.3333, 0.5, 0.3322], ["H", 0.5, 0.8333, 0.3322], ["H", 0.6667, 0.6667, 0.3322], ["H", 0.6667, 0.1667, 0.3322], ["H", 0.8333, 0.5, 0.3322], ["H", 0.0, 0.8333, 0.3322], ["H", 1.0, 0.3333, 0.3322], ["Ga", 0.9971, 0.4968, 0.0017], ["Ga", 0.1677, 0.8332, 0.9996], ["Ga", 0.9967, 0.9932, 0.0014], ["Ga", 0.167, 0.3308, 0.0007], ["Ga", 0.3321, 0.6636, 0.9999], ["Ga", 0.3315, 0.1637, 0.0012], ["Ga", 0.5031, 0.5004, 0.9972], ["Ga", 0.6642, 0.8318, 0.001], ["Ga", 0.5002, 0.9991, 0.0026], ["Ga", 0.6653, 0.3311, 0.999], ["Ga", 0.836, 0.6661, 0.0006], ["Ga", 0.8363, 0.1661, 0.9954], ["N", 0.1664, 0.6636, 0.0131], ["N", 0.3322, 0.9979, 0.0143], ["N", 0.1642, 0.1632, 0.0145], ["N", 0.3358, 0.4995, 0.0123], ["N", 0.4967, 0.8281, 0.014], ["N", 0.5002, 0.3336, 0.0124], ["N", 0.6667, 0.6659, 0.0133], ["N", 0.8308, 0.0012, 0.0121], ["N", 0.6726, 0.1672, 0.0125], ["N", 0.8309, 0.497, 0.0136], ["N", 0.0019, 0.8306, 0.0143], ["N", 0.9977, 0.3289, 0.0125], ["Ga", 0.1671, 0.6667, 0.0538], ["Ga", 0.3326, 0.9995, 0.0542], ["Ga", 0.1665, 0.1662, 0.0542], ["Ga", 0.3345, 0.5002, 0.0533], ["Ga", 0.4994, 0.8321, 0.0542], ["Ga", 0.5005, 0.3341, 0.0532], ["Ga", 0.6663, 0.6661, 0.0535], ["Ga", 0.833, 0.0013, 0.0533], ["Ga", 0.669, 0.1677, 0.0532], ["Ga", 0.8326, 0.4996, 0.0539], ["Ga", 0.0005, 0.8329, 0.0542], ["Ga", 0.999, 0.3316, 0.0534], ["N", 0.0, 0.5, 0.0672], ["N", 0.1667, 0.8333, 0.0672], ["N", 0.0, 0.0, 0.0672], ["N", 0.1667, 0.3333, 0.0672], ["N", 0.3333, 0.6667, 0.0672], ["N", 0.3333, 0.1667, 0.0672], ["N", 0.5, 0.5, 0.0672], ["N", 0.6667, 0.8333, 0.0672], ["N", 0.5, 0.0, 0.0672], ["N", 0.6667, 0.3333, 0.0672], ["N", 0.8333, 0.6667, 0.0672], ["N", 0.8333, 0.1667, 0.0672], ["Ga", 0.0, 0.5, 0.1078], ["Ga", 0.1667, 0.8333, 0.1078], ["Ga", 0.0, 0.0, 0.1078], ["Ga", 0.1667, 0.3333, 0.1078], ["Ga", 0.3333, 0.6667, 0.1078], ["Ga", 0.3333, 0.1667, 0.1078], ["Ga", 0.5, 0.5, 0.1078], ["Ga", 0.6667, 0.8333, 0.1078], ["Ga", 0.5, 0.0, 0.1078], ["Ga", 0.6667, 0.3333, 0.1078], ["Ga", 0.8333, 0.6667, 0.1078], ["Ga", 0.8333, 0.1667, 0.1078], ["N", 0.1667, 0.6667, 0.1211], ["N", 0.3333, 1.0, 0.1211], ["N", 0.1667, 0.1667, 0.1211], ["N", 0.3333, 0.5, 0.1211], ["N", 0.5, 0.8333, 0.1211], ["N", 0.5, 0.3333, 0.1211], ["N", 0.6667, 0.6667, 0.1211], ["N", 0.8333, 1.0, 0.1211], ["N", 0.6667, 0.1667, 0.1211], ["N", 0.8333, 0.5, 0.1211], ["N", 0.0, 0.8333, 0.1211], ["N", 1.0, 0.3333, 0.1211], ["Ga", 0.1667, 0.6667, 0.1617], ["Ga", 0.3333, 1.0, 0.1617], ["Ga", 0.1667, 0.1667, 0.1617], ["Ga", 0.3333, 0.5, 0.1617], ["Ga", 0.5, 0.8333, 0.1617], ["Ga", 0.5, 0.3333, 0.1617], ["Ga", 0.6667, 0.6667, 0.1617], ["Ga", 0.8333, 1.0, 0.1617], ["Ga", 0.6667, 0.1667, 0.1617], ["Ga", 0.8333, 0.5, 0.1617], ["Ga", 0.0, 0.8333, 0.1617], ["Ga", 1.0, 0.3333, 0.1617], ["N", 0.0, 0.5, 0.175], ["N", 0.1667, 0.8333, 0.175], ["N", 0.0, 0.0, 0.175], ["N", 0.1667, 0.3333, 0.175], ["N", 0.3333, 0.6667, 0.175], ["N", 0.3333, 0.1667, 0.175], ["N", 0.5, 0.5, 0.175], ["N", 0.6667, 0.8333, 0.175], ["N", 0.5, 0.0, 0.175], ["N", 0.6667, 0.3333, 0.175], ["N", 0.8333, 0.6667, 0.175], ["N", 0.8333, 0.1667, 0.175], ["Ga", 0.0, 0.5, 0.2156], ["Ga", 0.1667, 0.8333, 0.2156], ["Ga", 0.0, 0.0, 0.2156], ["Ga", 0.1667, 0.3333, 0.2156], ["Ga", 0.3333, 0.6667, 0.2156], ["Ga", 0.3333, 0.1667, 0.2156], ["Ga", 0.5, 0.5, 0.2156], ["Ga", 0.6667, 0.8333, 0.2156], ["Ga", 0.5, 0.0, 0.2156], ["Ga", 0.6667, 0.3333, 0.2156], ["Ga", 0.8333, 0.6667, 0.2156], ["Ga", 0.8333, 0.1667, 0.2156], ["N", 0.1667, 0.6667, 0.2288], ["N", 0.3333, 1.0, 0.2288], ["N", 0.1667, 0.1667, 0.2288], ["N", 0.3333, 0.5, 0.2288], ["N", 0.5, 0.8333, 0.2288], ["N", 0.5, 0.3333, 0.2288], ["N", 0.6667, 0.6667, 0.2288], ["N", 0.8333, 1.0, 0.2288], ["N", 0.6667, 0.1667, 0.2288], ["N", 0.8333, 0.5, 0.2288], ["N", 0.0, 0.8333, 0.2288], ["N", 1.0, 0.3333, 0.2288], ["H", 0.3333, 1.0, 0.25], ["H", 0.1667, 0.1667, 0.25], ["H", 0.3333, 0.5, 0.25], ["H", 0.5, 0.8333, 0.25], ["H", 0.6667, 0.6667, 0.25], ["H", 0.6667, 0.1667, 0.25], ["H", 0.8333, 0.5, 0.25], ["H", 0.0, 0.8333, 0.25], ["H", 1.0, 0.3333, 0.25], ["O", 0.6949, 0.869, 0.6234], ["Sr", 0.3955, 0.0003, 0.7032], ["O", 0.7584, 0.764, 0.7789], ["Ga", 0.8064, 0.4726, 0.638], ["O", 0.8968, 0.7058, 0.8248], ["O", 0.1734, 0.3172, 0.9632], ["Sr", 0.0032, 0.8127, 0.657], ["Ga", 0.957, 0.1921, 0.9185], ["O", 0.461, 0.1665, 0.6618], ["Ga", 0.1609, 0.1766, 0.6406], ["Sr", 0.8067, 0.4157, 0.7087], ["O", 0.644, 0.8216, 0.9618], ["Ga", 0.4121, 0.0048, 0.8298], ["Ga", 0.805, 0.679, 0.7505], ["O", 0.9946, 0.4961, 0.9626], ["Sr", 0.7366, 0.2214, 0.8548], ["O", 0.1043, 0.6476, 0.9105], ["Ga", 0.7991, 0.796, 0.8174], ["Sr", 0.0304, 0.2193, 0.847], ["Ga", 0.9369, 0.3549, 0.7799], ["O", 0.3199, 0.1828, 0.617], ["O", 0.8533, 0.1188, 0.8867], ["O", 0.1804, 0.0425, 0.6628], ["Ga", 0.814, 0.9046, 0.7096], ["O", 0.8121, 0.3875, 0.908], ["Ga", 0.6958, 0.1071, 0.7323], ["O", 0.4995, 0.988, 0.9655], ["O", 0.7364, 0.7152, 0.7181], ["O", 0.5014, 0.8285, 0.784], ["Sr", 0.6316, 0.4875, 0.8961], ["O", 0.8459, 0.6474, 0.6227], ["Sr", 0.1096, 0.6064, 0.8235], ["O", 0.9994, 0.9943, 0.9636], ["Ga", 0.1085, 0.6715, 0.7449], ["O", 0.8592, 0.2422, 0.7491], ["O", 0.4077, 0.6476, 0.695], ["O", 0.7179, 0.4886, 0.7549], ["O", 0.0102, 0.1861, 0.6606], ["O", 0.4725, 0.61, 0.8883], ["O", 0.0108, 0.7778, 0.7477], ["O", 0.1614, 0.3309, 0.6178], ["O", 0.6688, 0.4749, 0.6654], ["O", 0.223, 0.1723, 0.8552], ["O", 0.6693, 0.3208, 0.9608], ["O", 0.51, 0.8998, 0.9122], ["Sr", 0.325, 0.4621, 0.9263], ["Sr", 0.1867, 0.241, 0.7042], ["Ga", 0.4164, 0.923, 0.7697], ["O", 0.9762, 0.4772, 0.6189], ["Sr", 0.0104, 0.8397, 0.9282], ["O", 0.2442, 0.8516, 0.8397], ["Sr", 0.4477, 0.242, 0.7607], ["O", 0.5359, 0.079, 0.7499], ["Ga", 0.4989, 0.8452, 0.9476], ["O", 0.0783, 0.5844, 0.711], ["O", 0.8561, 0.1959, 0.9532], ["O", 0.06, 0.2951, 0.7952], ["O", 0.3536, 0.299, 0.8022], ["O", 0.2713, 0.0847, 0.728], ["O", 0.4983, 0.1874, 0.8429], ["O", 0.8613, 0.3748, 0.663], ["Ga", 0.9986, 0.468, 0.8948], ["Ga", 0.1488, 0.6527, 0.9479], ["O", 0.0094, 0.0119, 0.6199], ["O", 0.3024, 0.3706, 0.7484], ["Ga", 0.3175, 0.0428, 0.6388], ["O", 0.0794, 0.3777, 0.9116], ["O", 0.3516, 0.6303, 0.8333], ["O", 0.4525, 0.9719, 0.6222], ["O", 0.1702, 0.4795, 0.6622], ["Ga", 0.1041, 0.9778, 0.7444], ["Sr", 0.1134, 0.9539, 0.8195], ["Sr", 0.4916, 0.6759, 0.7418], ["O", 0.6447, 0.331, 0.6197], ["Sr", 0.7258, 0.4843, 0.8059], ["O", 0.9882, 0.4323, 0.858], ["O", 0.3581, 0.0128, 0.7938], ["O", 0.8359, 0.6791, 0.9632], ["Sr", 0.6139, 0.6725, 0.6626], ["O", 0.0437, 0.5485, 0.7743], ["O", 0.3256, 0.6718, 0.9586], ["Ga", 0.4694, 0.5814, 0.8518], ["O", 0.7541, 0.7276, 0.9127], ["O", 0.8499, 0.17, 0.621], ["Sr", 0.4663, 0.1269, 0.9328], ["O", 0.4072, 0.2966, 0.9056], ["O", 0.2968, 0.7997, 0.7437], ["Ga", 0.2057, 0.2796, 0.7793], ["O", 0.6297, 0.7471, 0.8356], ["Ga", 0.9968, 0.3471, 0.6438], ["Ga", 0.2504, 0.1441, 0.8927], ["Sr", 0.8686, 0.0348, 0.774], ["O", 0.1856, 0.8513, 0.6209], ["O", 0.5236, 0.5269, 0.9588], ["O", 0.0966, 0.1313, 0.9152], ["Sr", 0.6593, 0.1432, 0.6512], ["O", 0.3383, 0.6537, 0.62], ["O", 0.5441, 0.9565, 0.8417], ["O", 0.1123, 0.0757, 0.7766], ["Ga", 0.8317, 0.3525, 0.9453], ["O", 0.9016, 0.9853, 0.8239], ["O", 0.6935, 0.9393, 0.7305], ["Sr", 0.678, 0.8664, 0.8862], ["O", 0.9821, 0.0199, 0.726], ["O", 0.6609, 0.1633, 0.6999], ["O", 0.5344, 0.4578, 0.8462], ["Ga", 0.6882, 0.6865, 0.9485], ["O", 0.1605, 0.8109, 0.9618], ["O", 0.2469, 0.9837, 0.9017], ["O", 0.8262, 0.8974, 0.6715], ["O", 0.3306, 0.3415, 0.6611], ["O", 0.4813, 0.4996, 0.6224], ["O", 0.8174, 0.3288, 0.8086], ["Ga", 0.2335, 0.6236, 0.6888], ["Ga", 0.5033, 0.7994, 0.8207], ["Ga", 0.1567, 0.1515, 0.9528], ["O", 0.2674, 0.7925, 0.6706], ["Ga", 0.3067, 0.4752, 0.6388], ["O", 0.3133, 0.1497, 0.9634], ["Ga", 0.3103, 0.7905, 0.6344], ["Ga", 0.8635, 0.0171, 0.6395], ["Sr", 0.3083, 0.8144, 0.8846], ["Ga", 0.5003, 0.3442, 0.6471], ["Ga", 0.3964, 0.2774, 0.8377]]}, "structure_after_r2scan": {"lattice_angstrom": [[9.567, 5.524, 0.0], [-9.567, 5.524, 0.0], [0.0, 0.0, 48.194]], "sites_fractional": [["Ga", 0.9978, 0.4982, 0.5816], ["Ga", 0.1661, 0.836, 0.5819], ["Ga", 0.9997, 0.0009, 0.5813], ["Ga", 0.1643, 0.3323, 0.5794], ["Ga", 0.3349, 0.6639, 0.5808], ["Ga", 0.3319, 0.1711, 0.5791], ["Ga", 0.5004, 0.5023, 0.5836], ["Ga", 0.6713, 0.8391, 0.5855], ["Ga", 0.4946, 0.9967, 0.583], ["Ga", 0.6628, 0.3329, 0.5815], ["Ga", 0.8335, 0.6633, 0.5844], ["Ga", 0.8355, 0.1681, 0.5825], ["N", 0.1677, 0.6684, 0.5694], ["N", 0.3328, 0.0019, 0.5684], ["N", 0.1635, 0.1659, 0.5672], ["N", 0.3344, 0.4992, 0.5682], ["N", 0.5021, 0.8341, 0.5699], ["N", 0.4999, 0.3379, 0.5682], ["N", 0.6685, 0.6698, 0.571], ["N", 0.8335, 0.0013, 0.5688], ["N", 0.6637, 0.1637, 0.5702], ["N", 0.831, 0.4989, 0.5685], ["N", 0.9982, 0.8318, 0.5696], ["N", 0.9985, 0.3332, 0.5677], ["Ga", 0.1666, 0.6668, 0.5285], ["Ga", 0.3336, 0.9999, 0.5281], ["Ga", 0.1656, 0.1662, 0.5274], ["Ga", 0.3343, 0.5, 0.5279], ["Ga", 0.5015, 0.8341, 0.5289], ["Ga", 0.5006, 0.3351, 0.528], ["Ga", 0.6674, 0.6676, 0.5297], ["Ga", 0.8328, 0.9999, 0.5286], ["Ga", 0.6663, 0.1661, 0.5289], ["Ga", 0.833, 0.5004, 0.5284], ["Ga", 0.9992, 0.8326, 0.5287], ["Ga", 0.9992, 0.3331, 0.5278], ["N", 0.0, 0.5, 0.515], ["N", 0.1667, 0.8333, 0.515], ["N", 0.0, 0.0, 0.515], ["N", 0.1667, 0.3333, 0.515], ["N", 0.3333, 0.6667, 0.515], ["N", 0.3333, 0.1667, 0.515], ["N", 0.5, 0.5, 0.515], ["N", 0.6667, 0.8333, 0.515], ["N", 0.5, 0.0, 0.515], ["N", 0.6667, 0.3333, 0.515], ["N", 0.8333, 0.6667, 0.515], ["N", 0.8333, 0.1667, 0.515], ["Ga", 0.0, 0.5, 0.4744], ["Ga", 0.1667, 0.8333, 0.4744], ["Ga", 0.0, 0.0, 0.4744], ["Ga", 0.1667, 0.3333, 0.4744], ["Ga", 0.3333, 0.6667, 0.4744], ["Ga", 0.3333, 0.1667, 0.4744], ["Ga", 0.5, 0.5, 0.4744], ["Ga", 0.6667, 0.8333, 0.4744], ["Ga", 0.5, 0.0, 0.4744], ["Ga", 0.6667, 0.3333, 0.4744], ["Ga", 0.8333, 0.6667, 0.4744], ["Ga", 0.8333, 0.1667, 0.4744], ["N", 0.1667, 0.6667, 0.4611], ["N", 0.3333, 1.0, 0.4611], ["N", 0.1667, 0.1667, 0.4611], ["N", 0.3333, 0.5, 0.4611], ["N", 0.5, 0.8333, 0.4611], ["N", 0.5, 0.3333, 0.4611], ["N", 0.6667, 0.6667, 0.4611], ["N", 0.8333, 1.0, 0.4611], ["N", 0.6667, 0.1667, 0.4611], ["N", 0.8333, 0.5, 0.4611], ["N", 0.0, 0.8333, 0.4611], ["N", 1.0, 0.3333, 0.4611], ["Ga", 0.1667, 0.6667, 0.4205], ["Ga", 0.3333, 1.0, 0.4205], ["Ga", 0.1667, 0.1667, 0.4205], ["Ga", 0.3333, 0.5, 0.4205], ["Ga", 0.5, 0.8333, 0.4205], ["Ga", 0.5, 0.3333, 0.4205], ["Ga", 0.6667, 0.6667, 0.4205], ["Ga", 0.8333, 1.0, 0.4205], ["Ga", 0.6667, 0.1667, 0.4205], ["Ga", 0.8333, 0.5, 0.4205], ["Ga", 0.0, 0.8333, 0.4205], ["Ga", 1.0, 0.3333, 0.4205], ["N", 0.0, 0.5, 0.4072], ["N", 0.1667, 0.8333, 0.4072], ["N", 0.0, 0.0, 0.4072], ["N", 0.1667, 0.3333, 0.4072], ["N", 0.3333, 0.6667, 0.4072], ["N", 0.3333, 0.1667, 0.4072], ["N", 0.5, 0.5, 0.4072], ["N", 0.6667, 0.8333, 0.4072], ["N", 0.5, 0.0, 0.4072], ["N", 0.6667, 0.3333, 0.4072], ["N", 0.8333, 0.6667, 0.4072], ["N", 0.8333, 0.1667, 0.4072], ["Ga", 0.0, 0.5, 0.3666], ["Ga", 0.1667, 0.8333, 0.3666], ["Ga", 0.0, 0.0, 0.3666], ["Ga", 0.1667, 0.3333, 0.3666], ["Ga", 0.3333, 0.6667, 0.3666], ["Ga", 0.3333, 0.1667, 0.3666], ["Ga", 0.5, 0.5, 0.3666], ["Ga", 0.6667, 0.8333, 0.3666], ["Ga", 0.5, 0.0, 0.3666], ["Ga", 0.6667, 0.3333, 0.3666], ["Ga", 0.8333, 0.6667, 0.3666], ["Ga", 0.8333, 0.1667, 0.3666], ["N", 0.1667, 0.6667, 0.3533], ["N", 0.3333, 1.0, 0.3533], ["N", 0.1667, 0.1667, 0.3533], ["N", 0.3333, 0.5, 0.3533], ["N", 0.5, 0.8333, 0.3533], ["N", 0.5, 0.3333, 0.3533], ["N", 0.6667, 0.6667, 0.3533], ["N", 0.8333, 1.0, 0.3533], ["N", 0.6667, 0.1667, 0.3533], ["N", 0.8333, 0.5, 0.3533], ["N", 0.0, 0.8333, 0.3533], ["N", 1.0, 0.3333, 0.3533], ["H", 0.3333, 1.0, 0.3322], ["H", 0.1667, 0.1667, 0.3322], ["H", 0.3333, 0.5, 0.3322], ["H", 0.5, 0.8333, 0.3322], ["H", 0.6667, 0.6667, 0.3322], ["H", 0.6667, 0.1667, 0.3322], ["H", 0.8333, 0.5, 0.3322], ["H", 0.0, 0.8333, 0.3322], ["H", 1.0, 0.3333, 0.3322], ["Ga", 0.9981, 0.4984, 0.0018], ["Ga", 0.1684, 0.8347, 0.9999], ["Ga", 0.9981, 0.9954, 0.0013], ["Ga", 0.1687, 0.333, 0.0007], ["Ga", 0.3331, 0.6654, 0.0], ["Ga", 0.3324, 0.1651, 0.0012], ["Ga", 0.5044, 0.5024, 0.9973], ["Ga", 0.6652, 0.8335, 0.0012], ["Ga", 0.5012, 0.0012, 0.0022], ["Ga", 0.6668, 0.333, 0.9991], ["Ga", 0.8371, 0.668, 0.0008], ["Ga", 0.8377, 0.1678, 0.9957], ["N", 0.1674, 0.6651, 0.0132], ["N", 0.3335, 0.9996, 0.0142], ["N", 0.1654, 0.1652, 0.0144], ["N", 0.3373, 0.5016, 0.0124], ["N", 0.4977, 0.8304, 0.0139], ["N", 0.5013, 0.3352, 0.0123], ["N", 0.6678, 0.6678, 0.0134], ["N", 0.832, 0.0025, 0.0122], ["N", 0.6736, 0.1686, 0.0125], ["N", 0.8322, 0.4988, 0.0136], ["N", 0.003, 0.8328, 0.0144], ["N", 0.9992, 0.3306, 0.0125], ["Ga", 0.1671, 0.6669, 0.0539], ["Ga", 0.3328, 0.9998, 0.0542], ["Ga", 0.1667, 0.1664, 0.0542], ["Ga", 0.3346, 0.5005, 0.0533], ["Ga", 0.4994, 0.8325, 0.0542], ["Ga", 0.5005, 0.3343, 0.0532], ["Ga", 0.6664, 0.6663, 0.0536], ["Ga", 0.8332, 0.0015, 0.0533], ["Ga", 0.669, 0.1678, 0.0532], ["Ga", 0.8326, 0.4998, 0.0539], ["Ga", 0.0006, 0.8332, 0.0542], ["Ga", 0.9991, 0.3318, 0.0534], ["N", 0.0, 0.5, 0.0672], ["N", 0.1667, 0.8333, 0.0672], ["N", 0.0, 0.0, 0.0672], ["N", 0.1667, 0.3333, 0.0672], ["N", 0.3333, 0.6667, 0.0672], ["N", 0.3333, 0.1667, 0.0672], ["N", 0.5, 0.5, 0.0672], ["N", 0.6667, 0.8333, 0.0672], ["N", 0.5, 0.0, 0.0672], ["N", 0.6667, 0.3333, 0.0672], ["N", 0.8333, 0.6667, 0.0672], ["N", 0.8333, 0.1667, 0.0672], ["Ga", 0.0, 0.5, 0.1078], ["Ga", 0.1667, 0.8333, 0.1078], ["Ga", 0.0, 0.0, 0.1078], ["Ga", 0.1667, 0.3333, 0.1078], ["Ga", 0.3333, 0.6667, 0.1078], ["Ga", 0.3333, 0.1667, 0.1078], ["Ga", 0.5, 0.5, 0.1078], ["Ga", 0.6667, 0.8333, 0.1078], ["Ga", 0.5, 0.0, 0.1078], ["Ga", 0.6667, 0.3333, 0.1078], ["Ga", 0.8333, 0.6667, 0.1078], ["Ga", 0.8333, 0.1667, 0.1078], ["N", 0.1667, 0.6667, 0.1211], ["N", 0.3333, 1.0, 0.1211], ["N", 0.1667, 0.1667, 0.1211], ["N", 0.3333, 0.5, 0.1211], ["N", 0.5, 0.8333, 0.1211], ["N", 0.5, 0.3333, 0.1211], ["N", 0.6667, 0.6667, 0.1211], ["N", 0.8333, 1.0, 0.1211], ["N", 0.6667, 0.1667, 0.1211], ["N", 0.8333, 0.5, 0.1211], ["N", 0.0, 0.8333, 0.1211], ["N", 1.0, 0.3333, 0.1211], ["Ga", 0.1667, 0.6667, 0.1617], ["Ga", 0.3333, 1.0, 0.1617], ["Ga", 0.1667, 0.1667, 0.1617], ["Ga", 0.3333, 0.5, 0.1617], ["Ga", 0.5, 0.8333, 0.1617], ["Ga", 0.5, 0.3333, 0.1617], ["Ga", 0.6667, 0.6667, 0.1617], ["Ga", 0.8333, 1.0, 0.1617], ["Ga", 0.6667, 0.1667, 0.1617], ["Ga", 0.8333, 0.5, 0.1617], ["Ga", 0.0, 0.8333, 0.1617], ["Ga", 1.0, 0.3333, 0.1617], ["N", 0.0, 0.5, 0.175], ["N", 0.1667, 0.8333, 0.175], ["N", 0.0, 0.0, 0.175], ["N", 0.1667, 0.3333, 0.175], ["N", 0.3333, 0.6667, 0.175], ["N", 0.3333, 0.1667, 0.175], ["N", 0.5, 0.5, 0.175], ["N", 0.6667, 0.8333, 0.175], ["N", 0.5, 0.0, 0.175], ["N", 0.6667, 0.3333, 0.175], ["N", 0.8333, 0.6667, 0.175], ["N", 0.8333, 0.1667, 0.175], ["Ga", 0.0, 0.5, 0.2156], ["Ga", 0.1667, 0.8333, 0.2156], ["Ga", 0.0, 0.0, 0.2156], ["Ga", 0.1667, 0.3333, 0.2156], ["Ga", 0.3333, 0.6667, 0.2156], ["Ga", 0.3333, 0.1667, 0.2156], ["Ga", 0.5, 0.5, 0.2156], ["Ga", 0.6667, 0.8333, 0.2156], ["Ga", 0.5, 0.0, 0.2156], ["Ga", 0.6667, 0.3333, 0.2156], ["Ga", 0.8333, 0.6667, 0.2156], ["Ga", 0.8333, 0.1667, 0.2156], ["N", 0.1667, 0.6667, 0.2288], ["N", 0.3333, 1.0, 0.2288], ["N", 0.1667, 0.1667, 0.2288], ["N", 0.3333, 0.5, 0.2288], ["N", 0.5, 0.8333, 0.2288], ["N", 0.5, 0.3333, 0.2288], ["N", 0.6667, 0.6667, 0.2288], ["N", 0.8333, 1.0, 0.2288], ["N", 0.6667, 0.1667, 0.2288], ["N", 0.8333, 0.5, 0.2288], ["N", 0.0, 0.8333, 0.2288], ["N", 1.0, 0.3333, 0.2288], ["H", 0.3333, 1.0, 0.25], ["H", 0.1667, 0.1667, 0.25], ["H", 0.3333, 0.5, 0.25], ["H", 0.5, 0.8333, 0.25], ["H", 0.6667, 0.6667, 0.25], ["H", 0.6667, 0.1667, 0.25], ["H", 0.8333, 0.5, 0.25], ["H", 0.0, 0.8333, 0.25], ["H", 1.0, 0.3333, 0.25], ["O", 0.6966, 0.869, 0.6232], ["Sr", 0.399, 0.0006, 0.7032], ["O", 0.7648, 0.7671, 0.7787], ["Ga", 0.8081, 0.4733, 0.638], ["O", 0.9081, 0.7138, 0.8242], ["O", 0.179, 0.3223, 0.9631], ["Sr", 0.0011, 0.8143, 0.6564], ["Ga", 0.9606, 0.1976, 0.9184], ["O", 0.4615, 0.1668, 0.6619], ["Ga", 0.1624, 0.1775, 0.6405], ["Sr", 0.8131, 0.4181, 0.7087], ["O", 0.6444, 0.8238, 0.962], ["Ga", 0.4201, 0.0079, 0.8298], ["Ga", 0.8103, 0.6824, 0.75], ["O", 0.9961, 0.4984, 0.9628], ["Sr", 0.74, 0.2282, 0.8563], ["O", 0.1065, 0.6521, 0.9109], ["Ga", 0.8078, 0.801, 0.817], ["Sr", 0.0324, 0.2235, 0.8462], ["Ga", 0.9415, 0.3565, 0.78], ["O", 0.3205, 0.1822, 0.617], ["O", 0.8558, 0.1256, 0.8867], ["O", 0.1808, 0.043, 0.6628], ["Ga", 0.8182, 0.9078, 0.7092], ["O", 0.8151, 0.3896, 0.9078], ["Ga", 0.7002, 0.1104, 0.7319], ["O", 0.5001, 0.9914, 0.965], ["O", 0.7407, 0.7183, 0.7179], ["O", 0.5154, 0.8394, 0.7841], ["Sr", 0.6347, 0.4933, 0.8957], ["O", 0.8466, 0.6471, 0.6225], ["Sr", 0.121, 0.612, 0.8234], ["O", 0.0019, 0.999, 0.9636], ["Ga", 0.1138, 0.6736, 0.7452], ["O", 0.8622, 0.2448, 0.7492], ["O", 0.413, 0.6523, 0.6949], ["O", 0.7246, 0.4926, 0.7547], ["O", 0.0121, 0.1876, 0.6605], ["O", 0.4819, 0.6087, 0.8875], ["O", 0.0157, 0.7795, 0.747], ["O", 0.1635, 0.3321, 0.6178], ["O", 0.6702, 0.4754, 0.6654], ["O", 0.2283, 0.1816, 0.8552], ["O", 0.6729, 0.3238, 0.961], ["O", 0.5092, 0.8933, 0.912], ["Sr", 0.3301, 0.4701, 0.9261], ["Sr", 0.1906, 0.2396, 0.7039], ["Ga", 0.4244, 0.9284, 0.7699], ["O", 0.9767, 0.4762, 0.6188], ["Sr", 0.0123, 0.8434, 0.9284], ["O", 0.2512, 0.8554, 0.8395], ["Sr", 0.4552, 0.2488, 0.7596], ["O", 0.54, 0.082, 0.7493], ["Ga", 0.4993, 0.847, 0.9478], ["O", 0.0843, 0.5863, 0.7113], ["O", 0.8597, 0.1991, 0.9529], ["O", 0.0652, 0.2973, 0.7947], ["O", 0.3557, 0.2961, 0.8018], ["O", 0.2752, 0.0852, 0.728], ["O", 0.4992, 0.187, 0.8442], ["O", 0.8639, 0.3767, 0.6631], ["Ga", 0.0025, 0.4734, 0.8948], ["Ga", 0.1497, 0.6553, 0.9482], ["O", 0.0103, 0.0132, 0.6198], ["O", 0.305, 0.3676, 0.748], ["Ga", 0.3181, 0.0428, 0.6389], ["O", 0.0835, 0.3835, 0.9117], ["O", 0.3617, 0.6344, 0.8325], ["O", 0.4541, 0.9733, 0.6221], ["O", 0.1736, 0.4823, 0.662], ["Ga", 0.1079, 0.9791, 0.7442], ["Sr", 0.1226, 0.9617, 0.8196], ["Sr", 0.4992, 0.6835, 0.7415], ["O", 0.6458, 0.3322, 0.6197], ["Sr", 0.7401, 0.4905, 0.8053], ["O", 0.9948, 0.4403, 0.8581], ["O", 0.3676, 0.019, 0.7939], ["O", 0.8378, 0.6832, 0.9634], ["Sr", 0.616, 0.6731, 0.6626], ["O", 0.0439, 0.5508, 0.7747], ["O", 0.3263, 0.6746, 0.959], ["Ga", 0.4791, 0.5847, 0.8508], ["O", 0.7573, 0.7322, 0.913], ["O", 0.8504, 0.1702, 0.6209], ["Sr", 0.4719, 0.1369, 0.9326], ["O", 0.4105, 0.3032, 0.9059], ["O", 0.3024, 0.8, 0.7447], ["Ga", 0.2092, 0.2786, 0.779], ["O", 0.6394, 0.7521, 0.8356], ["Ga", 0.9995, 0.3486, 0.6439], ["Ga", 0.2535, 0.1523, 0.8927], ["Sr", 0.8718, 0.0363, 0.7737], ["O", 0.1867, 0.8514, 0.6211], ["O", 0.5259, 0.5304, 0.959], ["O", 0.0995, 0.1376, 0.9152], ["Sr", 0.6609, 0.1459, 0.6512], ["O", 0.3395, 0.6545, 0.62], ["O", 0.5521, 0.9609, 0.8419], ["O", 0.114, 0.0753, 0.7764], ["Ga", 0.8345, 0.3548, 0.9452], ["O", 0.9087, 0.9901, 0.8236], ["O", 0.6978, 0.9427, 0.7302], ["Sr", 0.682, 0.8703, 0.8861], ["O", 0.9858, 0.0211, 0.7258], ["O", 0.6648, 0.1669, 0.6997], ["O", 0.5436, 0.4606, 0.8449], ["Ga", 0.6903, 0.6901, 0.9486], ["O", 0.1603, 0.8125, 0.9621], ["O", 0.2495, 0.9919, 0.902], ["O", 0.8274, 0.9, 0.6712], ["O", 0.3323, 0.3425, 0.6608], ["O", 0.4833, 0.5011, 0.6223], ["O", 0.8235, 0.3282, 0.8092], ["Ga", 0.2378, 0.6252, 0.6887], ["Ga", 0.5141, 0.8055, 0.8207], ["Ga", 0.1596, 0.1558, 0.9526], ["O", 0.2723, 0.7944, 0.6707], ["Ga", 0.309, 0.4764, 0.6385], ["O", 0.3147, 0.1512, 0.9633], ["Ga", 0.3127, 0.7919, 0.6344], ["Ga", 0.8642, 0.0186, 0.6393], ["Sr", 0.3074, 0.8243, 0.8853], ["Ga", 0.5016, 0.3447, 0.6471], ["Ga", 0.4023, 0.2806, 0.8374]]}, "definitions": "The barrier for holes is the channel's valence edge less the insulator's, and that for electrons is the insulator's conduction edge less the channel's. By our own rule, the glass's valence edge passes over one filled level for every 20 anions, which in oxides usually puts it 0.2 to 0.7 eV under the highest, and with nitrogen can put it further. Its conduction edge passes over up to as many empty levels that are spread over fewer than ten atoms.", "run_times": ["r²SCAN and HSE06 on the channel's crystal (4 atoms): 11 s on 16 vCPUs (Intel Xeon).", "melt, quench and vibrations of the glass with PET-MAD, 6 runs (115 atoms): 1,985 to 2,246 s each on 4 vCPUs (AMD EPYC).", "r²SCAN relaxation of the glass in the DFT code, 6 runs (115 atoms): 296 to 980 s each on 16 vCPUs (AMD EPYC, Intel Xeon).", "levels of the glass in the DFT code, once with HSE06 and twice with dielectric-dependent PBE0, 6 runs (115 atoms): 406 to 691 s each on 16 vCPUs (AMD EPYC, Intel Xeon).", "melt and quench of the insulator on the channel with PET-MAD, 10 runs (292 atoms): 521 to 1,755 s each on 16 vCPUs (AMD EPYC, Intel Xeon).", "r²SCAN relaxation of the stack in the DFT code, 10 runs (382 atoms): 406 to 912 s each on 16 vCPUs (Intel Xeon)."]}